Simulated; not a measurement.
{"material": "amorphous Si₅₀Ba₃₉La₁₁ oxide", "family": "silicate glasses and oxynitrides", "design": {"base": "Si", "second": "Ba", "second_percent": 39, "third": "La", "third_percent": 11, "fourth": null, "fourth_percent": 0, "nitrogen": 0}, "nominal_atomic_percent": {"Ba": 15.26, "La": 4.31, "O": 60.86, "Si": 19.57}, "method": "One cell of this glass, which learned potentials quenched from the melt and DFT then relaxed. One cell's values scatter about the glass's. Springs kept the hot anions from pairing. So fast a quench leaves more disorder than a real glass has, and the composition may really crystallise or unmix. VASP then calculated the cells in r²SCAN+rVV10 at one k-point, without spin. A cell counts as relaxed if no force is over 0.15 eV/Å. A learned potential proposes how the ions follow a strain or a field, and directions in which it slides are pinned. That can leave one cell's modulus a fifth too high. The moduli are Voigt's averages, an upper bound. Neighbours are counted within 1.32 times the cation's usual distance to its three nearest anions, and their means are over the cations. The mean bond length averages each kind of bond's median. The formation energy is from the elements' crystals and molecules, whose runs had their own cutoff and k-meshes, with no correction. The electrons' responses are plain r²SCAN's. The spectrum is of independent electrons on a finer mesh, with the empty bands raised by HSE06's shift. Tauc's line is fitted where α is 30,000 to 200,000 per cm, and no gap is given where it ends well below the cells' lowest transitions. The index is at 633 nm, from ε∞ in a finite field, with that spectrum's dispersion.", "check_against_measurements": {"summary": "Against measurements on dense films and bulk glasses of oxides and oxynitrides, this method's mean error, and its root-mean-square error in a change, were: density 1% low and 5% (45 cases); Young's modulus 18% low and 21% (29 cases); index 1% high and 3% (34 cases); dielectric constant κ 3% low and 37% (76 cases); Tauc gap 13% low and 23% (31 cases, and 1 with no value). Over amorphous materials of all sorts, they were 1% high and 2% for 50 bond lengths, and 1% high and 13% for 53 coordination numbers. No formation energy or thermal conductivity was compared.", "properties": {"density": {"bar": "met", "least_change_taken_as_resolved": "12%"}, "Young's modulus": {"bar": "missed, with an error in a change of 21% (23% among films), against a bar of 11% and 64% for predicting no change", "least_change_taken_as_resolved": "26%"}, "refractive index": {"bar": "missed, with an error in a change of 4.1% among films, against a bar of 3.5% and 19% for predicting no change", "least_change_taken_as_resolved": "7%"}, "dielectric constant κ": {"bar": "missed, with an error in a change of 37% (45% among films), against a bar of 15% and 90% for predicting no change", "least_change_taken_as_resolved": "45%"}, "Tauc gap": {"bar": "missed, with an error in a change of 23%, against a bar of 9% and 39% for predicting no change", "least_change_taken_as_resolved": "26%"}, "mean bond length": {"bar": "missed, with an error in a change of 2.7% among films, against a bar of 2% and 22% for predicting no change", "least_change_taken_as_resolved": "4%"}, "mean coordination number": {"bar": "missed, with an error in a change of 13% (15% among films), against a bar of 10% and 69% for predicting no change", "least_change_taken_as_resolved": "17%"}}}, "atoms_in_the_cell": {"Ba": 15, "La": 4, "O": 59, "Si": 19}, "density_g_per_cm3": 4.301, "youngs_modulus_gpa": 53.365, "mean_coordination": 5.632, "mean_bond_length_angstrom": 2.346, "formation_energy_ev_per_atom": -3.258, "static_dielectric_constant": 10.887, "refractive_index": 1.703, "tauc_gap_ev": 6.129, "bulk_modulus_gpa": 46.719, "shear_modulus_gpa": 20.374, "electronic_dielectric_constant": 2.848, "hse06_gap_between_levels_at_gamma_ev": 5.605, "failures": [], "structure_from_the_learned_potential": {"cubic_cell_side_angstrom": 11.707, "positions_angstrom": {"Ba": [[0.918, 5.244, 6.323], [3.111, 7.634, 10.094], [8.084, 7.166, 0.671], [2.65, 1.163, 1.961], [8.394, 4.667, 4.265], [4.242, 4.641, 3.497], [1.095, 0.776, 8.409], [0.762, 0.244, 5.044], [5.666, 6.6, 6.945], [2.44, 3.819, 11.255], [8.377, 11.214, 5.91], [10.434, 4.079, 11.465], [6.117, 10.295, 0.526], [2.861, 8.825, 3.846], [9.327, 0.407, 10.56]], "La": [[4.346, 10.16, 7.148], [6.128, 1.326, 8.774], [10.242, 8.124, 8.849], [6.094, 3.376, 0.692]], "O": [[3.618, 6.949, 2.382], [2.28, 2.624, 7.047], [5.932, 8.295, 2.536], [5.826, 5.758, 1.527], [6.599, 1.048, 1.466], [1.503, 7.678, 5.655], [1.984, 10.481, 10.356], [10.402, 7.028, 11.073], [8.978, 4.704, 9.092], [6.332, 4.867, 9.129], [1.11, 10.4, 2.836], [7.533, 2.673, 10.17], [10.401, 6.146, 7.479], [7.015, 11.055, 9.692], [8.488, 1.18, 3.386], [3.706, 5.268, 9.223], [9.527, 1.9, 0.978], [10.234, 9.472, 2.326], [11.12, 10.246, 9.785], [2.201, 1.295, 10.79], [9.952, 3.584, 6.921], [5.936, 8.939, 8.478], [10.607, 2.102, 9.1], [10.316, 9.833, 4.95], [4.976, 7.942, 0.197], [0.172, 6.985, 1.674], [4.827, 3.296, 7.71], [10.38, 7.304, 3.85], [6.568, 6.544, 4.424], [9.697, 5.514, 2.039], [0.83, 8.545, 11.43], [3.963, 11.362, 0.198], [8.339, 1.509, 7.736], [10.695, 1.036, 6.673], [4.376, 2.393, 5.305], [3.951, 11.677, 9.162], [1.4, 2.738, 3.939], [5.658, 0.424, 6.586], [3.995, 3.168, 1.449], [8.501, 9.566, 7.95], [7.961, 5.338, 6.694], [6.021, 0.691, 4.038], [0.632, 3.408, 1.473], [8.136, 8.723, 3.834], [4.823, 3.033, 10.265], [7.821, 4.891, 11.368], [10.499, 2.829, 3.323], [11.634, 10.887, 0.509], [3.535, 4.789, 5.995], [0.096, 5.077, 3.586], [3.329, 8.106, 7.497], [10.863, 0.332, 2.707], [6.687, 3.116, 3.096], [3.659, 11.535, 4.932], [0.792, 8.05, 8.247], [7.992, 8.714, 10.34], [5.729, 8.943, 5.181], [1.108, 5.967, 11.093], [1.884, 10.12, 6.787]], "Si": [[0.517, 10.052, 10.921], [10.938, 6.226, 2.747], [7.652, 4.264, 9.904], [6.918, 1.522, 2.962], [5.004, 7.159, 1.602], [4.883, 0.836, 5.205], [4.829, 4.169, 9.125], [9.871, 2.056, 7.633], [1.765, 8.483, 7.031], [3.638, 3.274, 6.522], [9.823, 1.583, 2.497], [7.329, 9.527, 9.093], [11.414, 10.603, 2.115], [9.283, 4.996, 7.499], [9.798, 8.85, 3.831], [3.133, 11.697, 10.583], [0.315, 3.484, 3.041], [0.166, 7.073, 0.031], [6.577, 8.112, 4.074]]}}, "structure_relaxed_by_dft": {"cubic_cell_side_angstrom": 11.648, "positions_angstrom": {"Ba": [[0.89, 5.22, 6.35], [3.11, 7.614, 10.039], [8.073, 7.152, 0.717], [2.594, 1.126, 1.954], [8.301, 4.634, 4.233], [4.098, 4.608, 3.449], [1.086, 0.727, 8.367], [0.757, 0.214, 5.022], [5.598, 6.539, 6.907], [2.415, 3.786, 11.183], [8.319, 11.162, 5.867], [10.405, 4.053, 11.405], [6.115, 10.227, 0.506], [2.869, 8.79, 3.831], [9.271, 0.418, 10.537]], "La": [[4.331, 10.093, 7.126], [6.107, 1.348, 8.709], [10.172, 8.079, 8.795], [6.075, 3.357, 0.694]], "O": [[3.569, 6.918, 2.334], [2.299, 2.592, 7.061], [5.879, 8.272, 2.538], [5.803, 5.712, 1.556], [6.617, 1.014, 1.417], [1.456, 7.641, 5.593], [1.998, 10.407, 10.28], [10.344, 6.984, 11.029], [8.951, 4.721, 9.049], [6.299, 4.88, 9.136], [1.125, 10.326, 2.795], [7.523, 2.679, 10.139], [10.265, 6.169, 7.354], [6.975, 11.017, 9.617], [8.458, 1.145, 3.391], [3.666, 5.246, 9.168], [9.476, 1.931, 1.004], [10.172, 9.437, 2.28], [11.068, 10.215, 9.702], [2.172, 1.267, 10.754], [9.946, 3.582, 6.887], [5.869, 8.865, 8.493], [10.558, 2.1, 9.065], [10.301, 9.834, 4.896], [4.99, 7.882, 0.179], [0.193, 6.938, 1.674], [4.847, 3.326, 7.638], [10.316, 7.286, 3.83], [6.542, 6.546, 4.423], [9.668, 5.455, 2.046], [0.82, 8.508, 11.376], [3.949, 11.283, 0.223], [8.284, 1.547, 7.67], [10.636, 1.007, 6.642], [4.355, 2.382, 5.255], [3.964, 11.629, 9.125], [1.442, 2.736, 3.962], [5.609, 0.417, 6.534], [3.97, 3.121, 1.419], [8.426, 9.483, 7.888], [7.839, 5.201, 6.666], [5.982, 0.64, 3.986], [0.644, 3.385, 1.504], [8.092, 8.734, 3.823], [4.796, 3.002, 10.196], [7.819, 4.889, 11.349], [10.465, 2.811, 3.377], [11.586, 10.86, 0.479], [3.488, 4.775, 5.953], [0.122, 5.065, 3.615], [3.311, 8.028, 7.417], [10.851, 0.345, 2.686], [6.634, 3.067, 3.07], [3.604, 11.476, 4.859], [0.788, 7.968, 8.206], [7.961, 8.706, 10.322], [5.701, 8.954, 5.177], [1.116, 5.934, 11.017], [1.875, 10.063, 6.778]], "Si": [[0.521, 10.005, 10.841], [10.898, 6.19, 2.755], [7.636, 4.275, 9.881], [6.896, 1.476, 2.928], [4.983, 7.118, 1.595], [4.838, 0.817, 5.145], [4.807, 4.162, 9.078], [9.833, 2.055, 7.589], [1.746, 8.421, 6.981], [3.627, 3.261, 6.481], [9.795, 1.586, 2.516], [7.275, 9.473, 9.057], [11.37, 10.553, 2.081], [9.204, 4.969, 7.437], [9.753, 8.833, 3.802], [3.134, 11.629, 10.538], [0.335, 3.471, 3.077], [0.173, 7.032, 0.031], [6.541, 8.112, 4.071]]}}, "run_times": ["melt and quench on the learned potential PET-MAD-S 1.6 (with VASP's single points, to correct its pressure), 6 runs (97 to 102 atoms): 2,883 to 3,475 s each on 4 vCPUs (Intel Xeon).", "r²SCAN+rVV10 relaxation in VASP, 6 runs (97 to 102 atoms): 587 to 2,391 s each on 16 vCPUs (AMD EPYC, Intel Xeon).", "r²SCAN response to a field in VASP, 4 runs (97 to 100 atoms): 1,187 to 1,472 s each on 16 vCPUs (AMD EPYC, Intel Xeon).", "r²SCAN+rVV10 force constants in VASP, 4 runs (97 to 100 atoms): 549 to 1,404 s each on 16 vCPUs (AMD EPYC, Intel Xeon).", "r²SCAN+rVV10 elastic constants in VASP, 5 runs (97 to 102 atoms): 1,014 to 1,739 s each on 16 vCPUs (AMD EPYC, Intel Xeon).", "HSE06 levels in VASP, 4 runs (97 to 100 atoms): 172 to 340 s each on 16 vCPUs (AMD EPYC, Intel Xeon).", "r²SCAN optical spectrum in VASP, 4 runs (97 to 100 atoms): 621 to 1,040 s each on 16 vCPUs (AMD EPYC).", "r²SCAN+rVV10 elastic constants in VASP, with no result: 1,063 s on 16 vCPUs (AMD EPYC)."]}